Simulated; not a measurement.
{"formula": "Fe5Pt", "space_group": "Cmmm", "property": "surface energy and work function", "of": {"face": "(1 1 0)", "terminations": ["Fe, with Fe at 0.64 Å and Fe at 1.23 Å beneath it as cut", "Fe, with Fe at 0.59 Å and Pt at 1.23 Å beneath it as cut"]}, "method": {"name": "r²SCAN on a slab", "program": "dft", "known_error": "In our r²SCAN tests on four faces of Fe and Ni, work functions were 0.25 to 1.0 eV too low, and Fe's mean surface energy matched measurement; other magnets' are untested."}, "notes": ["The slab was started in the crystal's magnetic order, and no other was tried at the face.", "The surface stress is rough: in our test on one face of a metal, it went from 0.8 to 1.9 N/m with the mesh and the thickness.", "The moments are sizes, for each element's outermost atoms, however deep those lie. Each is within a sphere whose radius is about 0.4 of its atom's shortest bond, so a change in that bond at the face changes the value by that alone.", "The cut breaks 54.7 Fe–Fe (2.48 to 2.91 Å) and 19.9 Fe–Pt (2.55 to 2.91 Å) bonds per nm², for the two new faces together.", "The slab's two sides differ, so its energy and stress are their means, and any pair of numbers is in the order of the terminations.", "The slab is bare and stoichiometric. A learned potential (PET-OMat) chose its cut and starting positions, from which r²SCAN relaxed it, with its middle held. A reconstruction may have been missed, and no other thickness was tried.", "The values leave out spin–orbit coupling.", "The remaining notes are on the crystal's structure and ground state.", "r²SCAN can give a metal moments that are too large, or that the real one lacks, and can choose the wrong order."], "structure": {"cell": {"a": 4.123, "b": 8.865, "c": 4.116}, "sites": [["Fe", "2a", 0, 0, 0], ["Fe", "4i", 0, 0.3279, 0], ["Fe", "4j", 0, 0.17, 0.5], ["Pt", "2c", 0.5, 0, 0.5]], "relaxed_in": "r²SCAN", "starting_structure": "a calculated one from the Alexandria database", "slab": {"atoms": 18, "thickness_A": 11.2, "surface_cell": {"a": 4.12, "b": 4.89, "gamma": 90.0}}}, "values": {"mean_surface_energy_J_per_m2": 2.45, "work_function_eV": [3.91, 3.99], "mean_tensile_surface_stress_averaged_over_directions_N_per_m": 0.3, "outer_atoms_move_out_from_slab_middle_A": [{"Fe": -0.27}, {"Fe": -0.17}], "moment_within_spheres_of_topmost_atoms_μB": [{"Fe": 3.08, "Pt": 0.5}, {"Fe": 3.08, "Pt": 0.5}], "their_moment_within_spheres_in_the_crystal_μB": [{"Fe": 2.87, "Pt": 0.58}, {"Fe": 2.95, "Pt": 0.58}]}, "ground_state": {"method": "r²SCAN", "program": "dft", "energy_above_hull_meV_per_atom": 0, "magnetic_order": "ferromagnetic"}, "notes_on_the_results": {"notes": ["Another cut of this face gives 2.47 J/m²."]}, "run_times": {"this_property": ["The learned potential PET-OMat, first guess at the structure, which DFT may not use (6 atoms): 8 s on 4 vCPUs (Intel Xeon).", "The learned potential PET-OMat, screening and relaxations of candidate slabs, 4 runs (at most 96 atoms): from 25 s (1 face) to 2.3 min (14 faces) on 16 vCPUs, summing to 3.9 min.", "r²SCAN relaxation in a fixed cell, 2 runs (18 atoms, 81 k-points, spin-polarised, cell with vacuum): 96 s (4 steps) and 4.1 min (5 steps) on 4 vCPUs (Intel Xeon 6975P-C).", "r²SCAN relaxation in a fixed cell, 2 runs (spin-polarised, cell with vacuum, 5 steps): 1.9 min (18 atoms, 72 k-points) and 1.9 min (36 atoms, 40 k-points) on 16 vCPUs.", "r²SCAN single point, 5 runs (spin-polarised): from 59 s (6 atoms, 3,136 k-points) to 4.7 min (18 atoms, 196 k-points, cell with vacuum) on 4 vCPUs, summing to 14 min.", "r²SCAN single point, 3 runs (spin-polarised): from 85 s (12 atoms, 1,512 k-points) to 4.3 min (36 atoms, 84 k-points, cell with vacuum) on 16 vCPUs (Intel Xeon), summing to 8.3 min.", "Together these used 5.5 vCPU-hours.", "These runs were for 4 cuts of its faces together."]}}